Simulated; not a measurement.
{"formula": "Cd12Ge17B8O58", "space_group": "P-4", "property": "relaxed structure and ground state", "method": {"name": "PBE0", "program": "dft", "in_general": "The crystal is relaxed with density functional theory in a plane-wave PAW code, using PBE0, a hybrid functional with a quarter of exact exchange, with spin. DFT starts from a learned potential's guess (PET-MAD or PET-OMat) where that lies near the starting structure, and from the starting structure too where the guess goes far. A few collinear magnetic orders are tried wherever a moment survives, and the relaxation keeps the starting symmetry unless such an order lowers it. All this is at 0 K, for perfectly ordered crystals, without zero-point energy, spin–orbit coupling, a Hubbard U or long-range dispersion forces. Here r²SCAN relaxes each crystal first and searches its magnetic orders. PBE0 then relaxes it again on a coarser k-mesh, and its energy is corrected to the usual mesh by the change that r²SCAN shows between the two. In HSE06, where we tested it, that leaves an error of about 2 meV per atom in an insulator, and up to 20 in a metal. Where both functionals give a crystal no moments and a gap of over 0.15 eV, and r²SCAN shows that the coarser mesh displaces its structure, that is corrected in the same way.", "caveats": ["PBE0 is meant for wide gaps. In our tests, those that it put under 5 eV were 0.5 eV too wide on average, though ZnO's and AgCl's were a little too narrow."]}, "values": {"volume_Å3_per_atom": 11.13, "density_g_per_cm3": 5.65, "formation_energy_eV_per_atom": -1.775, "band_gap_eV": 4.59, "least_direct_gap_eV": 4.78, "magnetic_order": "none"}, "structure": {"cell": {"a": 14.977, "c": 4.713}, "sites": [["Cd", "4h", 0.0116, 0.3227, 0.4852], ["Cd", "4h", 0.1063, 0.8541, 0.4889], ["Cd", "4h", 0.244, 0.6393, 0.4976], ["Ge", "1a", 0, 0, 0], ["Ge", "4h", 0.1044, 0.5143, 0.9987], ["Ge", "4h", 0.1919, 0.2833, -0.0006], ["Ge", "4h", 0.2167, 0.4228, 0.4972], ["Ge", "4h", 0.3551, 0.4631, 0.9915], ["B", "4h", 0.0273, 0.1846, 0.9605], ["B", "4h", 0.1181, 0.7082, 0.9734], ["O", "2g", 0, 0.5, 0.1706], ["O", "4h", 0.022, 0.0952, 0.8001], ["O", "4h", 0.0341, 0.1778, 0.2555], ["O", "4h", 0.0503, 0.7668, 0.8476], ["O", "4h", 0.1019, 0.6188, 0.8319], ["O", "4h", 0.1066, 0.2274, 0.8172], ["O", "4h", 0.1139, 0.4334, 0.7312], ["O", "4h", 0.1205, 0.7072, 0.2724], ["O", "4h", 0.1433, 0.3488, 0.2664], ["O", "4h", 0.1852, 0.5198, 0.2683], ["O", "4h", 0.2049, 0.7381, 0.8378], ["O", "4h", 0.2564, 0.3285, 0.7247], ["O", "4h", 0.2815, 0.5027, 0.726], ["O", "4h", 0.3116, 0.3948, 0.259], ["O", "4h", 0.3992, 0.5585, 0.1599]], "relaxed_in": "PBE0", "starting_structure": "a measured one from the Crystallography Open Database", "before_relaxation": {"space_group": "P-4", "cell": {"a": 14.928, "c": 4.697}, "sites": [["Cd", "4h", 0.0108, 0.3253, 0.4838], ["Cd", "4h", 0.1064, 0.8537, 0.4898], ["Cd", "4h", 0.2461, 0.6383, 0.4972], ["Ge", "1a", 0, 0, 0], ["Ge", "4h", 0.1045, 0.5136, 0.9999], ["Ge", "4h", 0.192, 0.2827, 0.0009], ["Ge", "4h", 0.2168, 0.4223, 0.4981], ["Ge", "4h", 0.3553, 0.4624, 0.9927], ["B", "4h", 0.0276, 0.1849, 0.9626], ["B", "4h", 0.118, 0.7074, 0.9736], ["O", "2g", 0, 0.5, 0.1767], ["O", "4h", 0.0213, 0.0948, 0.7983], ["O", "4h", 0.0342, 0.1784, 0.2575], ["O", "4h", 0.0495, 0.7655, 0.8474], ["O", "4h", 0.1024, 0.6172, 0.8295], ["O", "4h", 0.1074, 0.2267, 0.8151], ["O", "4h", 0.1132, 0.4326, 0.7297], ["O", "4h", 0.1213, 0.706, 0.2741], ["O", "4h", 0.1432, 0.3491, 0.2665], ["O", "4h", 0.1862, 0.5193, 0.2697], ["O", "4h", 0.2052, 0.7373, 0.8346], ["O", "4h", 0.257, 0.3288, 0.7271], ["O", "4h", 0.2814, 0.5031, 0.7265], ["O", "4h", 0.3128, 0.394, 0.2634], ["O", "4h", 0.3988, 0.5584, 0.1622]]}}, "measured": ["The calculation began from the structure of COD 4326212 (Xu et al., Inorganic Chemistry, 2011, doi:10.1021/ic2008254)."], "notes_on_the_results": {"notes": ["Relaxed Cd₁₂Ge₁₇B₈O₅₈: space group P-4, 95 atoms in the primitive cell, 11.13 Å³ per atom, 5.65 g/cm³", "Neighbours: Cd1 and Cd3 have 7 O at 2.26 to 2.67 Å [1 more O at 3.05 to 3.07 Å]. Cd2 has 8 O at 2.30 to 2.81 Å. Ge1, Ge2, Ge3 and Ge5 have 4 O at 1.74 to 1.77 Å [GeO₄ tetrahedron, angles 103 to 123°]. Ge4 has 6 O at 1.86 to 1.90 Å [GeO₆ octahedron, angles 85 to 95°]. B1 and B2 have 4 O at 1.40 to 1.54 Å. O1 and O15 have 2 Ge at 1.76 to 1.77 Å (126 to 128° apart). O2, O5 and O6 have 1 B at 1.51 to 1.54 Å, 1 Ge at 1.74 to 1.75 Å (B–O–Ge 117 to 126°) and 2 Cd at 2.31 to 2.67 Å. O3 and O8 have 1 B at 1.40 to 1.41 Å and 3 Cd at 2.26 to 2.45 Å. O4 has 2 B at 1.47 Å (134° apart) and 2 Cd at 2.30 and 2.36 Å. O7, O10, O12 and O13 have 2 Ge at 1.75 to 1.90 Å (121 to 124° apart) and 1 Cd at 2.27 to 2.54 Å. O9 has 2 Ge at 1.75 and 1.90 Å (120° apart) and 1 Cd at 2.26 Å. O11 has 1 B at 1.52 Å, 1 Ge at 1.75 Å (B–O–Ge 125°) and 2 Cd at 2.26 and 2.81 Å. O14 has 2 Ge at 1.75 and 1.86 Å (126° apart) and 1 Cd at 2.64 Å. The shortest Cd–B distance is 3.00 Å, Ge–Ge 3.16 Å, Cd–Cd 3.18 Å and Cd–Ge 3.27 Å.", "Formation energy: −1.775 eV per atom, from hcp Cd (space group P6_3/mmc), Ge (space group Fd-3m), α-rhombohedral B (space group R-3m) and O₂ molecules.", "Magnetism: no moments.", "r²SCAN had relaxed the crystal to 11.10 Å³ per atom.", "Band gap (PBE0): 4.59 eV, indirect, from Z to Γ. The least direct gap is 4.78 eV, at Γ. On this structure r²SCAN's gap is 2.75 eV, from R to Γ, and its least direct gap is 2.93 eV. PBE0 is meant for wide gaps. In our tests, those that it put under 5 eV were 0.5 eV too wide on average, though ZnO's and AgCl's were a little too narrow."]}, "run_times": {"this_calculation": ["The learned potential PET-MAD, first guess at the structure, which DFT may not use (95 atoms): 30 s on 4 vCPUs (Intel Xeon).", "r²SCAN single point, 3 runs (95 atoms): from 49 s (12 k-points, spin-polarised) to 98 s (40 k-points) on 16 vCPUs (AMD EPYC), summing to 3.4 min.", "r²SCAN single point (95 atoms, 4 k-points): 38 s on 4 vCPUs (AMD EPYC).", "r²SCAN relaxation (95 atoms, 12 k-points, 6 steps): 2.6 min on 16 vCPUs (Intel Xeon).", "PBE0 relaxation (95 atoms, 4 k-points, 7 steps): 4.2 min on 32 vCPUs (Intel Xeon).", "r²SCAN single point with band energies, 3 runs (95 atoms, 12 k-points): from 67 s (bands at 9 k-points) to 2.7 min (bands at 24 k-points) on 16 vCPUs, summing to 6.2 min.", "PBE0 single point with band energies (95 atoms, 4 k-points, bands at 1 k-point): 80 s on 32 vCPUs (AMD EPYC).", "Together these used 6.3 vCPU-hours."]}}